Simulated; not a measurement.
{"formula": "Ba8Sn2Sb", "space_group": "C2/m", "property": "plasma frequency and Fermi velocity", "method": {"name": "r²SCAN", "program": "The DFT code and BoltzTraP2 26.3.1", "known_error": "In our tests on 28 metals, its plasma frequencies missed the measured ones by 13% in the median and were mostly too high, most of all in the magnets Fe and FeSn, at 1.7 and 2.6 times the measured."}, "notes": ["BoltzTraP2 interpolated the bands from 163 irreducible k-points. The sums over the Fermi surface are at 300 K, without spin–orbit coupling. The plasma frequency is Drude's, unscreened. All electrons are taken to have one mean free path λ, which isn't calculated. Correlations that make electrons heavier are left out.", "These are the figures of the magnetic order that is given, and can change much with that order."], "values": {"plasma_frequency_eV": 0.86, "rms_fermi_velocity_1e5_m_per_s": 2.22, "resistivity_times_mean_free_path_1e-16_ohm_m2": 152, "lowest_plasma_frequency_eV": 0.28, "highest_plasma_frequency_eV": 1.28, "resistivity_times_mean_free_path_along_best_axis_1e-16_ohm_m2": 68.3, "resistivity_times_mean_free_path_along_worst_axis_1e-16_ohm_m2": null}, "structure": {"cell": {"a": 23.575, "b": 5.719, "c": 8.076, "beta": 104.82}, "sites": [["Ba", "4i", 0.0937, 0, 0.4387], ["Ba", "4i", 0.1652, 0, 0.9898], ["Ba", "4i", 0.2756, 0, 0.669], ["Ba", "4i", 0.463, 0, 0.1973], ["Sn", "4i", 0.3192, 0, 0.2683], ["Sb", "2a", 0, 0, 0]], "relaxed_in": "r²SCAN", "starting_structure": "a calculated one from the Alexandria database"}, "ground_state": {"method": "r²SCAN", "program": "dft", "energy_above_hull_meV_per_atom": null, "magnetic_order": "antiferromagnetic"}, "notes_on_the_results": {"notes": ["The plasma frequency is 1.28 eV along b, 0.70 at 33° from the normal to the ab plane and 0.28 at 16° from [10−1], with a root mean square of 0.86. On their own k-mesh, these sums have 0.28 states per eV and atom at the Fermi level.", "The resistivity times λ is 68.3 × 10⁻¹⁶ Ω m² along b, 228 at 34° from the normal to the ab plane and 1300 at 17° from [10−1], with a harmonic mean of 152. A product of over 999 isn't given as a value, since it is only rough, and the k-mesh's noise can make it far too low.", "The remaining notes are on the crystal's structure and ground state.", "Each spin is spread over several atoms or lies between them. The spin density's absolute value adds up to 3.58 μB per formula unit, and the moments within atomic spheres, without their signs, to 0.70. The state that counts as parallel spins has a net moment of 1.81 μB per formula unit, though part of that state's own spin density is opposed, so that its absolute value adds up to 3.71. DFT often gives a metal weak moments that the real one lacks, so this one's may not be real."]}, "run_times": {"this_property": ["r²SCAN single point with band energies, 5 runs (22 atoms, 100 k-points, spin-polarised): from 2.0 min (bands at 69 k-points) to 9.6 min (bands at 320 k-points) on 16 vCPUs (Intel Xeon), summing to 24 min.", "BoltzTraP2, band interpolation and Boltzmann transport, 3 runs (22 atoms, 16 bands): from 3 s (29 irreducible k-points) to 4 s (69 irreducible k-points) on 16 vCPUs, summing to 10 s.", "Together these used 6.6 vCPU-hours."]}}